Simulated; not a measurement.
{"formula": "BaSrCuGeSi2", "space_group": "Fmmm", "property": "orbital make-up of the electronic states", "method": {"name": "r²SCAN, with Löwdin's projections of the states", "program": "our DFT code", "known_error": "In our tests on 61 crystals, our DFT code and VASP agreed within 0.05 eV on a centre and 1 point on a share nine times in ten, but another choice of orbitals often changes a share by 10 to 60% of itself, and typically moves a centre by 0.1 eV, or by 0.3 for an early metal's d and 0.7 for a metal's p."}, "notes": ["Our DFT code projects the states on free atoms' orbitals, made orthogonal by Löwdin's method, and our own script averages over energy, so counts and shares are approximate.", "A shell's centre is the mean energy of the middle 80% of its filled states, over all its element's atoms, and its marks are the means around their 10% and 90% points. Its count includes its share of the bonds, so a formally empty shell has one too.", "Energies are from the Fermi level, and states are counted down to −12 eV, or −17 for Ba 5p, Ge 4s, Ge 4p and Si 3p. A shell may have gaps between its marks, so its centre is a mean and needn't be a level. Weight in a distant band can pull a mark far out, and the centre too.", "Densities of states are of both spins, and are converged to about 5%, except beside narrow peaks and in dips. Those at the Fermi level are averaged over about 0.1 eV, so beside a steep edge they take in its tail.", "The rest of the states lies in shells that aren't named, such as most elements' outer s, or in no orbital, as between the atoms. Most metals' empty p shells aren't projected on, so their neighbours' counts and shares take in part of that weight.", "The empty d shells of Ba and Sr are projected on for the shares, and not for the counts.", "The d shells of Ba and Sr are wide enough to take in part of the neighbours' states, so their weight at the Fermi level can be too high.", "These states are calculated without spin–orbit coupling, which would split Ba 5p."], "structure": {"cell": {"a": 8.385, "b": 9.742, "c": 14.378}, "sites": [["Ba", "8h", 0, 0.244, 0], ["Sr", "8f", 0.25, 0.25, 0.25], ["Cu", "8i", 0, 0, 0.3368], ["Ge", "8i", 0, 0, 0.1702], ["Si", "16n", 0.245, 0, 0.4162]], "relaxed_in": "r²SCAN", "starting_structure": "a calculated one from the Open Quantum Materials Database"}, "values": {"filled_shells": {"Ba 5p": {"electrons_per_atom": 6.0, "centre_eV": -13.36, "lower_mark_eV": -13.6, "upper_mark_eV": -12.1}, "Cu 3d": {"electrons_per_atom": 9.8, "centre_eV": -3.18, "lower_mark_eV": -3.8, "upper_mark_eV": -2.3}, "Ge 4s": {"electrons_per_atom": 1.5, "centre_eV": -8.63, "lower_mark_eV": -10.1, "upper_mark_eV": -3.8}, "Ge 4p": {"electrons_per_atom": 3.5, "centre_eV": -2.56, "lower_mark_eV": -6.4, "upper_mark_eV": -0.7}, "Si 3p": {"electrons_per_atom": 3.4, "centre_eV": -2.53, "lower_mark_eV": -6.8, "upper_mark_eV": -0.6}}, "states_at_the_fermi_level_per_eV_per_atom": 0.15, "mean_states_per_eV_per_atom_in_ranges_from_the_fermi_level": {"−1.5 to 0 eV": 0.49, "−0.3 to 0 eV": 0.25, "0 to 0.3 eV": 0.15, "0 to 1.5 eV": 0.3}, "shares_at_the_fermi_level_percent": {"Si 3p": 36, "Sr 4d": 19, "Ba 5d": 17, "Ge 4p": 14, "Cu 3d": 5, "Ge 4s": 1, "the rest": 9}, "states_at_the_fermi_level_per_eV_per_atom_of_its_element": {"Ba 5d": 0.16, "Sr 4d": 0.17, "Cu 3d": 0.042, "Ge 4s": 0.005, "Ge 4p": 0.13, "Si 3p": 0.16}}, "ground_state": {"method": "r²SCAN", "program": "our DFT code", "energy_above_hull_meV_per_atom": 13, "magnetic_order": "none"}, "notes_on_the_results": {"notes": ["Within 1.5 eV of the Fermi level the density of states, per eV and atom and averaged over about 0.1 eV, is highest (0.97) at the lower end of that range. Within 1.5 eV of the Fermi level it is lowest (0.14) at +0.05 eV."]}, "run_times": {"this_property": ["Our DFT code, r²SCAN single point with density of states, 2 runs (12 atoms, 6×6×6 k-mesh, 12×12×12 k-mesh for the density of states): 41 to 43 s each on 16 vCPUs (AMD EPYC).", "Of these, the runs added for the analysis of the shells (methods run: r²SCAN) used 11 vCPU-minutes.", "Of these, the runs added for the analysis of the Fermi level (methods run: r²SCAN) used 11 vCPU-minutes.", "A calculation may also rest on runs that weren't added for it."]}}